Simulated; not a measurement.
{"formula": "SrCu2P2", "space_group": "P4/nmm", "property": "plasma frequency and Fermi velocity", "method": {"name": "r²SCAN", "program": "The DFT code and BoltzTraP2 26.3.1", "known_error": "In our tests on 28 metals, its plasma frequencies missed the measured ones by 13% in the median and were mostly too high, most of all in the magnets Fe and FeSn, at 1.7 and 2.6 times the measured."}, "notes": ["BoltzTraP2 interpolated the bands from 1904 irreducible k-points. The sums over the Fermi surface are at 300 K, without spin–orbit coupling. The plasma frequency is Drude's, unscreened. All electrons are taken to have one mean free path λ, which isn't calculated. Correlations that make electrons heavier are left out."], "caution": "The crystal's structure or ground state is in some doubt; see the notes after the results.", "values": {"plasma_frequency_eV": 4.59, "rms_fermi_velocity_1e5_m_per_s": 6.33, "resistivity_times_mean_free_path_1e-16_ohm_m2": 15.8, "lowest_plasma_frequency_eV": 2.4, "highest_plasma_frequency_eV": 5.35, "resistivity_times_mean_free_path_along_best_axis_1e-16_ohm_m2": 11.7, "resistivity_times_mean_free_path_along_worst_axis_1e-16_ohm_m2": 50.9}, "structure": {"origin_choice": 2, "cell": {"a": 4.167, "c": 9.672}, "sites": [["Sr", "2c", 0.25, 0.25, 0.2492], ["Cu", "2a", 0.75, 0.25, 0], ["Cu", "2c", 0.25, 0.25, 0.6202], ["P", "2b", 0.75, 0.25, 0.5], ["P", "2c", 0.25, 0.25, 0.8686]], "relaxed_in": "r²SCAN", "starting_structure": "a calculated one from the Alexandria database"}, "ground_state": {"method": "r²SCAN", "program": "dft", "energy_above_hull_meV_per_atom": 36, "magnetic_order": "none"}, "notes_on_the_results": {"notes": ["The plasma frequency is 5.35 eV in the ab plane and 2.40 along c, with a root mean square of 4.59. On their own k-mesh, these sums have 0.34 states per eV and atom at the Fermi level.", "The resistivity times λ is 11.7 × 10⁻¹⁶ Ω m² in the ab plane and 50.9 along c, with a harmonic mean of 15.8.", "The remaining notes are on the crystal's structure and ground state.", "Another structure of this formula, one built by analogy with a form of SrCu₂As₂, in space group I4/mmm, lies 13 meV per atom below the crystal."]}, "run_times": {"this_property": ["r²SCAN single point with band energies (10 atoms, 256 k-points, bands at 56 k-points): 15 s on 4 vCPUs (Intel Xeon).", "r²SCAN single point with band energies, 9 runs (10 atoms, 256 k-points): from 10 s (bands at 320 k-points) to 20 s (bands at 952 k-points) on 16 vCPUs, summing to 2.0 min.", "BoltzTraP2, band interpolation and Boltzmann transport, 5 runs (10 atoms, 6 bands): from 4 s (56 irreducible k-points) to 29 s (1,904 irreducible k-points) on 4 vCPUs (AMD EPYC), summing to 54 s.", "Together these used 37 vCPU-minutes."]}}